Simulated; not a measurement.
{"formula": "Sm3NiGaS7", "space_group": "P6_3", "property": "relaxed structure and formation energy", "method": {"name": "r²SCAN", "program": "our DFT code", "known_error": "On compounds of trivalent lanthanides with 4f in the core in our tests, it missed measured volumes by 1.5% and five formation enthalpies by 0.1 eV per atom on average. Its competing phases and elements may have used any of our builds. Put on one zero, their energies agreed within 0.13 meV per atom in nine of ten, but about one magnetic run in fifty ended in another state."}, "notes": ["A learned potential took the relaxation's first steps, and DFT finished it. No distortion of lower symmetry was looked for, except any that an order of spins or orbitals brings, so the crystal may be unstable against one.", "The hull is built from a list of measured and predicted phases of these elements, in the same method. Most of those were relaxed by a learned potential and then loosely by DFT, which in a few left the potential's cell as it was.", "A label such as S1 counts that element's sites, in the structure's order.", "Our list of phases has no other structure of this formula, so none was compared.", "Sm is calculated as trivalent, with its 4f electrons held in the core, so their moment and levels are left out. Its PAW file is pslibrary's, regenerated with an added f projector that was set by agreement with VASP.", "Holding 4f in the core leaves false steps in formation energy from one lanthanide to the next. The energy above the hull mostly cancels these steps. A frozen 4f shell overstates the lanthanides' contraction. In our r²SCAN tests against measured cells, insulators' volumes were typically 2% too large with Pr or Nd and 1 to 2% too small with Dy to Tm, against 0.5% too large with Y, La or Lu. Sm's empty 4f level may really lie below the conduction band, and narrow the gap.", "r²SCAN can choose the wrong magnetic order, or give one to a crystal that really has none."], "caution": "Some of these results are doubtful; see the notes after them.", "values": {"formation_energy_eV_per_atom": -1.776, "energy_above_hull_meV_per_atom": 0, "band_gap_eV": 1.62, "gap_is_direct": false, "least_direct_gap_eV": 1.71, "density_g_per_cm3": 5.25, "volume_Å3_per_atom": 21.21, "magnetic_order_without_4f_moments": "antiferromagnetic", "kind_of_order_is_decided_in_this_method": true, "net_moment_without_4f_moments_μB_per_formula_unit": 0.0, "dimensions_of_bonding": 3, "is_polar": true, "nearest_neighbours_Å": {"Ga–S": 2.24, "Ni–S": 2.44, "Sm–S": 2.8}, "neighbours": {"Sm": "7 S at 2.80 to 3.06 Å [2 more S at 3.85 to 3.87 Å]", "Ni": "6 S (3 at 2.44 and 3 at 2.52 Å) [NiS₆ octahedron, angles 83 to 95°]", "Ga": "4 S (1 at 2.24 and 3 at 2.27 Å) [GaS₄ tetrahedron, angles 104 to 114°]", "S1": "1 Ga at 2.24 Å and 3 Sm at 2.80 Å", "S2": "1 Ga at 2.27 Å and 3 Sm (1 at 2.83, 1 at 2.88 and 1 at 3.06 Å)", "S3": "2 Ni at 2.44 and 2.52 Å (77° apart) and 3 Sm (1 at 2.81, 1 at 2.84 and 1 at 2.86 Å)"}, "shortest_distances_of_other_pairs_Å": {"Ni–Ni": 3.09, "Sm–Ni": 3.36, "Sm–Ga": 3.61}, "lowest_mixture_of_other_formulas": [{"formula": "Sm3GaS6", "space_group": "Cmc2_1", "share_of_atoms": 0.833, "formation_energy_eV_per_atom": -2.023, "structure_is_by_analogy": true}, {"formula": "NiS", "space_group": "P6_3/mmc", "share_of_atoms": 0.167, "formation_energy_eV_per_atom": -0.486}], "energy_above_that_mixture_meV_per_atom": -8}, "structure": {"cell": {"a": 9.746, "c": 6.188}, "sites": [["Sm", "6c", 0.1566, 0.376, 0], ["Ni", "2a", 0, 0, 0.1732], ["Ga", "2b", "1/3", "2/3", 0.5755], ["S", "2b", "1/3", "2/3", 0.2132], ["S", "6c", 0.0896, 0.5671, 0.7262], ["S", "6c", 0.0984, 0.2288, 0.4121]], "relaxed_in": "r²SCAN", "before_relaxation": {"source": "a calculated one from the Materials Project", "space_group": "P6_3", "cell": {"a": 9.749, "c": 6.186}, "sites": [["Sm", "6c", 0.1545, 0.3742, 0], ["Ni", "2a", 0, 0, 0.1844], ["Ga", "2b", "1/3", "2/3", 0.5736], ["S", "2b", "1/3", "2/3", 0.2089], ["S", "6c", 0.088, 0.5675, 0.7271], ["S", "6c", 0.0966, 0.2282, 0.4195]]}}, "notes_on_the_results": {"notes": ["Through its 7 S, Sm shares a face with 1 Ni, edges with 4 Sm, 1 Ni and 1 Ga, and corners with 6 Sm, 1 Ni and 2 Ga. Through its 6 S, Ni shares faces with 3 Sm and 2 Ni, edges with 3 Sm, and corners with 3 Sm. Through its 4 S, Ga shares edges with 3 Sm, and corners with 6 Sm.", "The formation energy is relative to rhombohedral Sm, ferromagnetic fcc Ni, α-Ga and orthorhombic S₈.", "The relaxed crystal is itself among the listed phases, one from the Materials Project, and the Materials Project or the COD lists a sample in its space group.", "The band gap is indirect, from a point near k = (0.2, 0, 0.33) to L. At their nearest, the two edges' k-points lie 0.28 Å⁻¹ apart. The least direct gap lies at L. Here k is in the reciprocal axes of the conventional cell.", "Without a U, the gap in r²SCAN of a compound with moments on an open d shell can be several times too narrow."]}, "run_times": {"relaxation_and_ground_state": ["The learned potential PET-OMat, first guess at the structure, which DFT may not use (24 atoms): 8 s on 4 vCPUs (AMD EPYC).", "Our DFT code, r²SCAN single point, 3 runs (24 atoms, 36 k-points): from 22 s (light settings) to 60 s (spin-polarised) on 4 vCPUs (AMD EPYC), summing to 2.0 min.", "Our DFT code, r²SCAN single point, 8 runs (spin-polarised): from 15 s (24 atoms, 36 k-points, light settings) to 65 s (48 atoms, 32 k-points, light settings) on 16 vCPUs (AMD EPYC), summing to 5.2 min.", "Our DFT code, r²SCAN relaxation, 2 runs (24 atoms, spin-polarised): 34 s (36 k-points, 6 steps) and 57 s (96 k-points, 5 steps) on 16 vCPUs (AMD EPYC).", "Our DFT code, r²SCAN single point with band energies, 2 runs (24 atoms, 96 k-points, spin-polarised): 79 s (bands at 61 k-points) and 86 s (bands at 73 k-points) on 16 vCPUs (AMD EPYC).", "Together these used 2.7 vCPU-hours."]}}